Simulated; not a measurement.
{"formula": "Fe2Mo3O8", "space_group": "Cmc2_1", "property": "an insulator's band gap by Slater's half-occupation idea, a semilocal stand-in for GW", "method": {"name": "the DFT-1/2 method, starting from the crystal as relaxed in r²SCAN+U (U = 2.5 eV on Fe and 2.7 eV on Mo)", "program": "VASP 6.6.1; Quantum ESPRESSO 7.5 for the free atoms' tabulated potentials", "in_general": "Ferreira, Marques and Teles's method (2008) adds to PBEsol the change in an atom's potential on losing half an electron, cut off to give the widest gap. It is self-consistent, without spin–orbit coupling. Against Tran and Blaha's measured gaps (2017), ours average 0.3 eV too wide for 32 semiconductors (at worst 1.0), and too narrow for five wide-gap oxides (0.5), seven wide-gap halides (1.0), and copper(I) oxide and halides (0.9). Quantum ESPRESSO's atomic code gives that change in the potential, and VASP the levels. Our own scripts trim the change, add it to the PAW data, choose the shells and radii, and find the band edges.", "caveats": ["The method is poor for magnets. In our tests the gaps of Fe₂O₃, MnO and NiO lay 0.6, 1.6 and 3.3 eV under the measured ones, Cr₂O₃'s wasn't widened, and CoO's and EuO's stayed closed. Both spins have the same correction here, but Doumont, Tran and Blaha (2019) did little better on the first five with one that depends on the spin. It can also err the other way: ferromagnetic GdN got a least direct gap of 1.9 eV, for a measured optical gap of 0.9 (Trodahl et al., 2007)."]}, "notes": ["The method is poor for magnets. In our tests the gaps of Fe₂O₃, MnO and NiO lay 0.6, 1.6 and 3.3 eV under the measured ones, Cr₂O₃'s wasn't widened, and CoO's and EuO's stayed closed. Both spins have the same correction here, but Doumont, Tran and Blaha (2019) did little better on the first five with one that depends on the spin. It can also err the other way: ferromagnetic GdN got a least direct gap of 1.9 eV, for a measured optical gap of 0.9 (Trodahl et al., 2007)."], "structure": {"cell": {"a": 5.778, "b": 10.014, "c": 10.13}, "sites": [["Fe", "4a", 0, 0.1684, 0], ["Fe", "4a", 0, 0.1685, 0.4403], ["Mo", "4a", 0, 0.3548, 0.7371], ["Mo", "8b", 0.2182, 0.4275, 0.2373], ["O", "4a", 0, 0.0152, 0.8528], ["O", "4a", 0, 0.1654, 0.6345], ["O", "4a", 0, 0.3333, 0.1218], ["O", "4a", 0, 0.4996, 0.3775], ["O", "8b", 0.2342, 0.2449, 0.8471], ["O", "8b", 0.2496, 0.0826, 0.1229]], "relaxed_in": "r²SCAN+U (U = 2.5 eV on Fe and 2.7 eV on Mo)", "starting_structure": "a measured one from the Crystallography Open Database"}, "values": {"band_gap_in_PBEsol-1/2_in_eV": null, "excess_of_the_least_direct_gap_over_the_band_gap_in_PBEsol-1/2_in_eV": null}, "notes_on_the_results": {"notes": ["Band gap in PBEsol-1/2, by VASP, on the structure and in the magnetic order that r²SCAN+U gave: not settled, since it ended without a gap, and its open shell may be in other orbitals than the ground state's: it began from free atoms.", "Moments within atomic spheres in PBEsol-1/2: Fe 3.18 to 3.30 μB (r²SCAN+U has 3.31 to 3.45)."]}, "run_times": {"this_calculation": ["VASP, PBEsol-1/2 ground state and band-edge search, with the coarser runs that choose the correction (26 atoms, 32 k-points, spin-polarised): 6.4 h on 16 vCPUs (AMD EPYC)."]}}